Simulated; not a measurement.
{"formula": "SrCa2CuF8", "space_group": "P-1", "property": "orbital make-up of the electronic states", "method": {"name": "r²SCAN+U (U = 3 eV on Cu), with Löwdin's projections of the states", "program": "our DFT code", "known_error": "In our tests on eleven compounds of Cr to Ni, VASP's U, which acts on other orbitals than our DFT code's, gave the d states 1 to 9 points more of the valence edge, in one made the lowest empty state another band's, and moved the d states' centre up by up to 0.4 eV and the anion's p down by up to 0.6 in the five where those were compared, while another choice of orbitals often changes a share by 10 to 60% of itself."}, "notes": ["Our DFT code projects the states on free atoms' orbitals, made orthogonal by Löwdin's method, and our own script averages over energy, so counts and shares are approximate.", "A shell's centre is the mean energy of the middle 80% of its filled states, over all its element's atoms, and its marks are the means around their 10% and 90% points. Its count includes its share of the bonds, so a formally empty shell has one too.", "What a shell has below the lowest energy that is counted, as in the 2s bands of N, O and F, is left out, so its count can be short.", "Energies are from the valence-band top, and states are counted down to −12 eV. A shell may have gaps between its marks, so its centre is a mean and needn't be a level. Weight in a distant band can pull a mark far out, and the centre too.", "The U lowers the filled states of the shell that it acts on and raises the empty ones, so these figures depend on its size.", "The shares of the highest filled and the lowest empty state are means over any states that are degenerate with them. Those within 0.3 eV can differ, since a flatter band nearby can outweigh that state.", "The rest of the states lies in shells that aren't named, such as most elements' outer s, or in no orbital, as between the atoms. Most metals' empty p shells aren't projected on, so their neighbours' counts and shares take in part of that weight.", "The empty d shells of Sr and Ca are projected on for the shares, and not for the counts.", "The d shells of Sr and Ca are wide enough to take in part of the neighbours' states, so their weight in the filled states can be too high.", "The remaining notes are on the crystal's structure and ground state.", "In our tests on five chlorides and bromides, the gap in r²SCAN with a U was up to 1.5 eV too narrow. We have tested no fluoride, whose gap may be several eV too narrow.", "r²SCAN+U can choose the wrong magnetic order, or give one to a crystal that really has none."], "caution": "The crystal's structure or ground state is in some doubt; see the notes after the results.", "structure": {"cell": {"a": 3.942, "b": 5.481, "c": 7.738, "alpha": 84.73, "beta": 89.01, "gamma": 85.31}, "sites": [["Sr", "1a", 0, 0, 0], ["Ca", "2i", 0.4908, 0.4794, 0.2591], ["Cu", "1b", 0, 0, 0.5], ["F", "2i", 0.032, 0.3221, 0.7604], ["F", "2i", 0.0528, 0.1833, 0.284], ["F", "2i", 0.4015, 0.7659, 0.4794], ["F", "2i", 0.5071, 0.7371, 0.9831]], "relaxed_in": "r²SCAN+U (U = 3 eV on Cu)", "starting_structure": "a calculated one from the Alexandria database"}, "values": {"filled_shells": {"Cu 3d": {"electrons_per_atom": 9.1, "centre_eV": -2.24, "lower_mark_eV": -4.4, "upper_mark_eV": -0.5}, "F 2p": {"electrons_per_atom": 5.8, "centre_eV": -1.7, "lower_mark_eV": -3.2, "upper_mark_eV": -0.7}}, "shares_within_0.3_eV_of_the_valence_band_top_percent": {"F 2p": 63, "Cu 3d": 34, "Ca 3d": 1, "the rest": 2}, "shares_within_0.3_eV_of_the_conduction_band_bottom_percent": {"Cu 3d": 77, "F 2p": 19, "Ca 3d": 1, "the rest": 3}, "shares_of_the_highest_filled_state_percent": {"F 2p": 72, "Cu 3d": 26, "Ca 3d": 1, "the rest": 2}, "shares_of_the_lowest_empty_state_percent": {"Cu 3d": 77, "F 2p": 19, "Ca 3d": 1, "the rest": 4}, "other_spins_edge_below_the_valence_band_top_eV": 0.04, "other_spins_edge_above_the_conduction_band_bottom_eV": 2.94, "top_and_bottom_have_opposite_spins": true}, "ground_state": {"method": "r²SCAN+U", "program": "our DFT code", "energy_above_hull_meV_per_atom": 57, "magnetic_order": "ferromagnetic", "kind_of_order_is_decided_in_this_method": false}, "notes_on_the_results": {"notes": ["The remaining notes are on the crystal's structure and ground state.", "The magnetic order is undecided, since the lowest states are too close to rank with confidence.", "The gap depends on the order: in r²SCAN+U and on the same k-points, another state, with opposed spins and no net moment, has a gap that is 0.05 eV wider.", "The electrons with a U may settle in several states, and this is the lowest that a search found in this cell."]}, "run_times": {"this_property": ["Our DFT code, r²SCAN+U single point with density of states, 2 runs (12 atoms, 140 k-points, 1,120-point k-mesh for the density of states, spin-polarised): 86 s to 1.8 min each on 16 vCPUs (AMD EPYC).", "Of these, the runs added for the analysis of the shells (methods run: r²SCAN+U) used 28 vCPU-minutes.", "Of these, the runs added for the analysis of the band edges (methods run: r²SCAN+U) used 23 vCPU-minutes.", "A calculation may also rest on runs that weren't added for it."]}}